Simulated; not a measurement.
{"formula": "Nb", "space_group": "Im-3m", "property": "sound speeds, the Debye temperature, and rough estimates of the thermal conductivity", "method": {"name": "Christoffel's equation for sound, starting from the crystal as relaxed in r²SCAN", "program": "VASP 6.6.1", "run_in": "r²SCAN", "by_quantity": ["Debye temperature, longitudinal speed of sound, transverse speed of sound: r²SCAN, from the elastic constants"], "in_general": "The elastic constants, from strained cells in the ground state's own method, give the speeds and the Debye temperature. Cahill's model gives the conductivity of a glass, and Slack's formula a rough one for the crystal, with no scattering calculated and the anharmonicity guessed from Poisson's ratio. In our test on 51 measured crystals, with r²SCAN's elastic constants, Slack's was typically off by a factor of 2.6, either way. The ground state's own program gives the stresses. Our own scripts fit the elastic constants to them, and apply the published formulas."}, "structure": {"cell": {"a": 3.304}, "sites": [["Nb", "2a", 0, 0, 0]], "relaxed_in": "r²SCAN", "starting_structure": "a measured one from the Crystallography Open Database"}, "values": {"longitudinal_sound_speed_of_a_polycrystal_in_km/s": 4.91, "shear_sound_speed_of_a_polycrystal_in_km/s": 1.63, "Debye_mean_of_the_sound_speeds_in_km/s": 1.74, "highest_sound_speed_in_any_direction_in_km/s": 5.41, "lowest_sound_speed_in_any_direction_in_km/s": 1.13, "acoustic_impedance_of_a_polycrystal_in_MRayl": 42.0, "Debye_temperature_from_the_elastic_constants_in_K": 197, "least_lattice_thermal_conductivity_at_300_K_by_Cahill's_model_in_W/(m_K)": 0.61, "lattice_thermal_conductivity_at_300_K_by_Slack's_formula_in_W/(m_K)": null}, "notes_on_the_results": {"notes": ["Sound, from the elastic constants by VASP's r²SCAN: in a polycrystal 4.91 km/s lengthwise and 1.63 in shear, from a bulk modulus of 176 GPa, a shear modulus of 22.6 GPa and a density of 8.56 g/cm³. Its acoustic impedance is 42.0 MRayl.", "The three waves' speeds in km/s are 5.41, 1.13 and 1.13 along a. Over all directions they range from 1.13 to 5.41.", "Debye temperature: 197 K, from a mean speed of 1.74 km/s, which is over the single crystal's directions and weights the slowest waves most.", "Cahill's model gives 0.61 W/(m K) at 300 K for the conductivity that its lattice would have as a glass, which is roughly the least that it could have.", "In r²SCAN it is a metal, whose electrons carry and scatter heat, so Slack's estimate is left out."]}, "run_times": {"this_calculation": ["The learned potential PET-OMat, finite-difference Hessian to precondition DFT's relaxation, 2 runs (1 atom): 1 s each on 4 vCPUs (AMD EPYC).", "VASP, r²SCAN relaxation in a fixed cell for the elastic constants, 2 runs (1 atom, 28×28×28 k-mesh, 1 step): 2.5 min each on 16 vCPUs.", "Together these used 80 vCPU-minutes."]}}